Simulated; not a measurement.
{"formula": "YZrFe10", "space_group": "Pmmm", "property": "Bader charges", "method": {"name": "r²SCAN, with Bader's analysis of the density", "program": "our DFT code", "known_error": "In our tests on over 100 crystals, our DFT code's and VASP's mean charges of an element differed by 0.01 e in the median, and by about 0.3 e at most, in perchlorates, where our DFT code's match a calculation with all the electrons."}, "notes": ["Sites are numbered by element in the order of the structure's list, and are given only where an element's atoms differ by 0.05 e or more.", "A Bader charge is not an oxidation state: in a salt it's usually smaller, and in an alloy it also counts how the atoms share the space.", "Our own script averages the atoms' charges, and gives any maximum of the density on a bond between two like atoms of a non-metal or metalloid to those atoms.", "Electrons between the atoms, as in an electride, count as an atom's unless the density has a maximum there.", "The remaining notes are on the crystal's structure and ground state.", "r²SCAN puts the magnetic metals Cr, Fe and Co too low in energy beside many of their compounds, so one that has been made can seem unstable, most of all where that element is among its competing phases.", "r²SCAN can give a metal moments that are too large, or that the real one lacks, and can choose the wrong order."], "values": {"mean_charges_e": {"Y": 1.65, "Zr": 1.61, "Fe": -0.33}, "charges_of_unlike_sites_e": {"Fe1": -0.27, "Fe2": -0.28, "Fe3": -0.37, "Fe4": -0.41, "Fe5": -0.29}, "mean_basin_volumes_Å3": {"Y": 14.8, "Zr": 14.9, "Fe": 14.3}}, "structure": {"cell": {"a": 3.971, "b": 4.994, "c": 8.711}, "sites": [["Y", "1a", 0, 0, 0], ["Zr", "1g", 0, 0.5, 0.5], ["Fe", "1d", 0.5, 0, 0.5], ["Fe", "1f", 0.5, 0.5, 0], ["Fe", "2q", 0, 0, 0.3382], ["Fe", "2r", 0, 0.5, 0.1756], ["Fe", "4v", 0.5, 0.2522, 0.2557]], "relaxed_in": "r²SCAN", "starting_structure": "a calculated one, made by putting other elements into a structure from the Materials Project or the Crystallography Open Database and relaxing it with the learned potential PET-OMat"}, "ground_state": {"method": "r²SCAN", "program": "our DFT code", "energy_above_hull_meV_per_atom": 59, "magnetic_order": "ferrimagnetic"}, "run_times": {"this_property": ["Our DFT code, r²SCAN single point with Bader charges (12 atoms, 504 k-points, spin-polarised): 60 s on 16 vCPUs (Intel Xeon)."]}}